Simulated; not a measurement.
{"formula": "Y6RhAg5", "space_group": "Cmmm", "property": "plasma frequency and Fermi velocity", "method": {"name": "r²SCAN", "program": "The DFT code and BoltzTraP2 26.3.1", "known_error": "In our tests on 28 metals, its plasma frequencies missed the measured ones by 13% in the median and were mostly too high, most of all in the magnets Fe and FeSn, at 1.7 and 2.6 times the measured."}, "notes": ["BoltzTraP2 interpolated the bands from 2290 irreducible k-points. The sums over the Fermi surface are at 300 K, without spin–orbit coupling. The plasma frequency is Drude's, unscreened. All electrons are taken to have one mean free path λ, which isn't calculated. Correlations that make electrons heavier are left out."], "values": {"plasma_frequency_eV": 4.13, "rms_fermi_velocity_1e5_m_per_s": 4.8, "resistivity_times_mean_free_path_1e-16_ohm_m2": 14.9, "lowest_plasma_frequency_eV": 3.73, "highest_plasma_frequency_eV": 4.54, "resistivity_times_mean_free_path_along_best_axis_1e-16_ohm_m2": 12.8, "resistivity_times_mean_free_path_along_worst_axis_1e-16_ohm_m2": 17.9}, "structure": {"cell": {"a": 5.063, "b": 15.196, "c": 7.217}, "sites": [["Y", "4k", 0, 0, 0.2379], ["Y", "8n", 0, 0.3397, 0.2444], ["Rh", "2b", 0.5, 0, 0], ["Ag", "2c", 0.5, 0, 0.5], ["Ag", "4i", 0, 0.1732, 0], ["Ag", "4j", 0, 0.1671, 0.5]], "relaxed_in": "r²SCAN", "starting_structure": "a calculated one from the Alexandria database"}, "ground_state": {"method": "r²SCAN", "program": "dft", "energy_above_hull_meV_per_atom": 4, "magnetic_order": "none"}, "notes_on_the_results": {"notes": ["The plasma frequency is 4.54 eV along c, 4.08 along a and 3.73 along b, with a root mean square of 4.13. On their own k-mesh, these sums have 0.65 states per eV and atom at the Fermi level.", "The resistivity times λ is 12.8 × 10⁻¹⁶ Ω m² along c, 14.8 along a and 17.9 along b, with a harmonic mean of 14.9."]}, "run_times": {"this_property": ["r²SCAN single point with band energies, 11 runs (12 atoms, 160 k-points): from 11 s (bands at 60 k-points) to 35 s (bands at 847 k-points) on 16 vCPUs (AMD EPYC), summing to 4.6 min.", "BoltzTraP2, band interpolation and Boltzmann transport, 5 runs (12 atoms, 9 bands): from 3 s (60 irreducible k-points) to 29 s (2,290 irreducible k-points) on 4 vCPUs (AMD EPYC), summing to 49 s.", "Together these used 77 vCPU-minutes."]}}